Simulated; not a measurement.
{"title": "Diffusion of W through Rh, by vacancies", "series": ["Guests in Rh, on the host's site", "W in elemental metals, on the host's site"], "method": "Plane-wave PAW DFT in our DFT code, in a neutral periodic cell of the ideal crystal, of fixed size, at 0 K, with no zero-point energy or spin–orbit coupling. The learned potential PET-OMat-S 1.0 proposed starting structures, and gives none of the values. r²SCAN relaxed them with quicker settings: a 2×2×2 k-mesh, a smearing of 0.2 eV, coarser grids, larger cores for a host's late metals, and plane waves that fade out around 390 eV. r²SCAN's energies are single points at those structures, on a 6×6×6 mesh (interpolated from a coarser one) with that cutoff at 450 eV and a search for lower electronic and magnetic states, and are extrapolated from a smearing of 0.1 eV to none. PBEsol, RPBE and optB86b-vdW gave single points on the coarse mesh, with spin only where r²SCAN has moments and with those structures stretched to each one's own lattice, and take r²SCAN's correction for the mesh.", "search": "The potential found 3 forms and tried 24 paths between them. r²SCAN then made 4 relaxations, screened the saddles that could matter by single points, and made 2 climbing-image elastic bands, from bent starts. No saddle's vibrations were calculated. The search allows one vacancy, within 4.9 Å of the guest, and at most one host atom on a wrong site, so it leaves out clusters of vacancies. This is diffusion through the perfect lattice, while in a real film grain boundaries are often much faster.", "definitions": "The migration barrier is the highest saddle of the lowest path found on which the guest can travel without end, over the defect's lowest form. The pair has to travel as a whole, so the vacancy must also get round the guest, or leave it and come back. A binding energy is positive where the two attract. The activation energies are the highest saddle over the lone guest on its site, with and without the cost of making the vacancy, and hold at low temperature while few guests are paired. But where a vacancy costs less than the binding energy, most guests on these sites are paired in equilibrium, so the one with equilibrium vacancies counts from the pair, and equals the migration barrier. Clusters aren't allowed for. A guest that prefers another sort of site has to pay that difference too. A removed host atom joins the host. A relaxation volume is by how much the defect would swell a free crystal, and directions are on the conventional cell's three axes.", "known_errors": "Against measurements, the main method's activation energies were 7% off on average (0.23 eV, and at worst 32% too low, for Pt in Pt) for self-diffusion in 9 metals, and 6% off on average (0.22 eV, and at worst 17% too high, for Al in Zr) for 14 solutes in Ni, W, Ti and Zr. Differences between guests in one host were off by 0.28 eV, which is 74% of their mean size, and 10 of the 11 over 0.3 eV had the right sign. That misses our mark for the differences. The barrier wasn't checked apart from the other terms. In tests, a final mesh 1.6 times as dense moved 9 barriers by 0.01 eV on average (0.4% of their size, and 0.03 eV at most), and 21 vacancies' formation energies by 0.03 eV on average (1.4% of their size, and 0.13 eV at most). Cells of twice the size moved 14 barriers by 0.09 eV on average (3.0% of their size, and 0.39 eV at most), and 12 vacancies' formation energies by 0.07 eV on average (2.3% of their size, and 0.29 eV at most). VASP in our DFT code's place moved 7 barriers by 0.01 eV on average (0.3% of their size, and 0.02 eV at most), and 4 vacancies' formation energies by 0.01 eV on average (0.3% of their size, and 0.02 eV at most). The search can miss a lower path or form. Of 53 routes that a test searched again, twice as hard and with other potentials, 4 ended with a saddle or a resting form over 0.1 eV lower, and 2 with one that much higher, by up to 23% of the barrier. Binding energies are less sure in proportion. The denser mesh moved 7 of them by 0.03 eV on average (9% of their size, and 0.06 eV at most), and the larger cells moved 10 by 0.04 eV (10%, and 0.14 eV at most).", "host": {"name": "Rh", "structure": "face-centred cubic", "space_group": "Fm-3m (225)", "r²SCAN lattice constants, Å": [3.801, 3.801, 3.801], "r²SCAN bulk modulus, GPa": 280, "supercell": "108 sites, at least 11.4 Å from their images"}, "values": {"migration barrier, eV": {"r²SCAN": 2.27, "PBEsol": 2.29, "RPBE": 2.1, "optB86b-vdW": 2.2}, "vacancy's formation energy, eV": {"r²SCAN": 1.84, "PBEsol": 2.17, "RPBE": 1.76, "optB86b-vdW": 2.04}, "activation energy with equilibrium vacancies, eV": {"r²SCAN": 4.18, "PBEsol": 4.5, "RPBE": 3.89, "optB86b-vdW": 4.29}, "binding energy of the lowest pair, eV": {"r²SCAN": -0.06, "PBEsol": -0.04, "RPBE": -0.03, "optB86b-vdW": -0.04}, "activation energy at a fixed concentration of vacancies, eV": {"r²SCAN": 2.34, "PBEsol": 2.33, "RPBE": 2.13, "optB86b-vdW": 2.24}, "r²SCAN binding energy of a pair 4.66 Å apart, eV": -0.07, "the path's highest hop that moves the guest": {"in which": "the guest moves 2.62 Å", "its top over the lowest pair, eV": {"r²SCAN": 2.27, "PBEsol": 2.29, "RPBE": 2.1, "optB86b-vdW": 2.2}}, "directions": "That barrier is for travel in all three dimensions.", "agreement": "r²SCAN, PBEsol, RPBE and optB86b-vdW put the migration barrier from 2.10 to 2.29 eV, a spread of 8% of r²SCAN's value."}, "rates": {"about": "Each is log₁₀ of a rate in s⁻¹, as ν exp(−E/kT) with that functional's energy. ν is 2.9 THz, the frequency in a sine-shaped well of the limiting hop's r²SCAN height, length and mass. That leaves out the entropy and the number of equivalent hops, which can add two or more decades, and an error of 0.1 eV is 0.75 decades at 400 °C.", "one pair's passages over the highest saddle": {"100 °C": {"r²SCAN": -18.3, "PBEsol": -18.5, "RPBE": -15.9, "optB86b-vdW": -17.2}, "400 °C": {"r²SCAN": -4.6, "PBEsol": -4.7, "RPBE": -3.3, "optB86b-vdW": -4.0}, "800 °C": {"r²SCAN": 1.8, "PBEsol": 1.7, "RPBE": 2.6, "optB86b-vdW": 2.1}}, "one guest atom's, with equilibrium vacancies": {"100 °C": {"r²SCAN": -44.0, "PBEsol": -48.3, "RPBE": -40.1, "optB86b-vdW": -45.4}, "400 °C": {"r²SCAN": -18.8, "PBEsol": -21.2, "RPBE": -16.7, "optB86b-vdW": -19.6}, "800 °C": {"r²SCAN": -7.2, "PBEsol": -8.7, "RPBE": -5.8, "optB86b-vdW": -7.7}}}, "the lowest form, in r²SCAN": {"form": "The guest is on a site of Rh, 0.02 Å from its centre. Empty site: Rh (3.8 Å from the guest).", "guest's nearest atoms' distances, Å": {"Rh": [2.66, 2.66, 2.66, 2.66, 2.66, 2.66, 2.66, 2.67, 2.68, 2.69, 2.69, 2.69]}, "guest's Bader charge, e": 1.17, "guest's Bader volume, Å³": 12.5, "guest's moment, μB": 0.0, "relaxation volume, Å³": -3.0, "atoms around the guest (x y z from it, Å)": "Rh 1.87 -1.90 0.00; Rh 0.00 -1.90 -1.87; Rh -1.87 -1.90 0.00; Rh 0.00 -1.90 1.87; Rh 1.88 0.01 -1.88; Rh -1.88 0.01 -1.88; Rh 1.88 0.01 1.89; Rh -1.88 0.01 1.89; Rh 0.00 1.91 -1.89; Rh 1.89 1.91 0.00; Rh -1.89 1.91 0.00; Rh 0.00 1.91 1.89"}, "the highest saddle, in r²SCAN": {"on a hop in which": "the guest moves 2.62 Å", "guest's nearest atoms' distances, Å": {"Rh": [2.43, 2.43, 2.44, 2.44, 2.87, 2.87, 2.93, 2.93]}, "guest's Bader charge, e": 1.16, "guest's Bader volume, Å³": 15.4, "guest's moment, μB": 0.0, "relaxation volume, Å³": -0.9, "atoms around the guest (x y z from it, Å)": "Rh -0.94 0.94 2.03; Rh -0.94 0.94 -2.03; Rh 0.99 -0.99 2.00; Rh 0.98 -0.98 -2.01; Rh -2.74 0.85 0.00; Rh -0.85 2.74 0.00; Rh 0.90 -2.79 0.00; Rh 2.79 -0.90 0.00"}, "path": {"about": "Energies here are r²SCAN's with the quicker settings, over form A, which is the lowest with the final ones. These hops can be repeated without end, and each round advances the guest by 1.34 Å along [1 0 1] on average.", "forms": {"A": {"energy, eV": 0.0, "form": "The guest is on a site of Rh, 0.02 Å from its centre. Empty site: Rh (3.8 Å from the guest)."}, "B": {"energy, eV": 0.03, "form": "The guest is on a site of Rh, 0.04 Å from its centre. Empty site: Rh (2.7 Å from the guest)."}}, "hops": [{"from": "A", "to": "B", "in which": "an atom of Rh moves 2.62 Å", "top, eV": 1.82}, {"from": "B", "to": "B", "in which": "the guest moves 2.62 Å", "top, eV": 2.23}, {"from": "B", "to": "A", "in which": "an atom of Rh moves 2.62 Å", "top, eV": 1.82}]}, "run_times": ["r²SCAN relaxation of the perfect supercell, in our DFT code (108 atoms): 53 s on 16 vCPUs (AMD EPYC).", "r²SCAN single points at the full cutoff, on the fine mesh with a search for lower electronic states, and on the coarse mesh, in our DFT code, 6 runs (107 to 108 atoms): 690 to 1,639 s each on 16 vCPUs (AMD EPYC).", "single points in PBEsol, RPBE, optB86b-vdW, in our DFT code, 4 runs (107 to 108 atoms): 174 to 870 s each on 8 vCPUs (AMD EPYC).", "relaxations of a reference crystal or molecule in each functional, in our DFT code, 4 runs (1 atoms): 5 to 12 s each on 8 vCPUs (AMD EPYC).", "a search for forms and paths with the learned potential PET-OMat-S 1.0, which only proposes structures (107 atoms): 402 s on 8 vCPUs (AMD EPYC).", "a stretch of the search for the lowest path, which is many r²SCAN relaxations and elastic bands, in our DFT code (107 atoms): 762 s on 16 vCPUs (AMD EPYC).", "a search for single sites' forms with the learned potential PET-OMat-S 1.0, which only proposes structures, 2 runs (107 to 108 atoms): 66 to 76 s each on 4 vCPUs (AMD EPYC, Intel Xeon).", "r²SCAN relaxations of one site, in our DFT code, 2 runs (107 to 108 atoms): 56 to 223 s each on 8 vCPUs (AMD EPYC)."]}